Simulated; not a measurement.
{"formula": "Rb3KU2Te6", "space_group": "C2/m", "property": "electric field gradients and quadrupole couplings", "method": {"name": "r²SCAN+rVV10", "program": "dft", "known_error": "In our tests on 74 crystals, none a known magnet or with a U, 83 quadrupole couplings lay typically 10% from the measured ones, but small ones can be far off, and in four salts with nearly degenerate d orbitals Fe's Mössbauer splittings were mostly 1.6 to 3 times too large."}, "notes": ["The gradients are for atoms at rest. Vzz is the tensor's principal value of largest size. A coupling is the size of eQVzz/h, for the isotope's tabulated quadrupole moment Q (Stone, IAEA, INDC(NDS)-0833, 2021). A site's number counts its element's sites in the structure's order.", "Spin–orbit coupling is left out, which can move the gradients at and beside U and Te. In our tests it moved some heavy elements' by next to nothing, and Bi's in Bi₂Se₃ by over half.", "The gradients are those of the magnetic state, whose order, uneven filling of the orbitals or slight distortion can give a site a gradient or an asymmetry that the structure's symmetry forbids. Where it makes a site's atoms differ, the largest is given. An NQR line leaves out the hyperfine field of that order, which would split it.", "The remaining notes are on the crystal's structure and ground state.", "A partly filled 5f shell has several states in r²SCAN, and a calculation can end in one that is up to 0.1 eV per atom above the lowest, with another gap and another ranking of the magnetic orders.", "The ground state's moments on uranium are the spins alone, without the orbital moments that spin–orbit coupling brings. The real moments on uranium, and their order, may be quite different, or they may vanish.", "Spin–orbit coupling, which is left out, splits the 5f bands of uranium, and may change the band gap markedly.", "With moments on an open 5f shell, the gap in r²SCAN+rVV10 was typically one to two thirds of HSE06's in our tests, both without spin–orbit coupling, which may narrow them.", "r²SCAN+rVV10 can choose the wrong magnetic order, or give one to a crystal that really has none."], "caution": "Some of these results are doubtful; see the notes after them.", "structure": {"cell": {"a": 21.328, "b": 4.642, "c": 10.07, "beta": 106.79}, "sites": [["Rb", "2a", 0, 0, 0], ["Rb", "4i", 0.3454, 0, 0.6653], ["K", "2c", 0, 0, 0.5], ["U", "4i", 0.3319, 0, 0.1683], ["Te", "4i", 0.1727, 0, 0.6318], ["Te", "4i", 0.1791, 0, 0.0551], ["Te", "4i", 0.4746, 0, 0.2406]], "relaxed_in": "r²SCAN+rVV10", "starting_structure": "a calculated one from the Alexandria database"}, "values": {"sites": {"Rb1": {"Vzz_1e21_V_per_m2": 5.31, "asymmetry": 0.64, "isotope": "87Rb", "quadrupole_coupling_size_MHz": 17.2, "highest_NQR_line_MHz": 9.14}, "Rb2": {"Vzz_1e21_V_per_m2": 2.76, "asymmetry": 0.97, "isotope": "87Rb", "quadrupole_coupling_size_MHz": 8.91, "highest_NQR_line_MHz": 5.1}, "K": {"Vzz_1e21_V_per_m2": 1.29, "asymmetry": 0.69, "Vzz_axis": "at 77° to its shortest bond (to Te)", "isotope": "39K", "quadrupole_coupling_size_MHz": 1.89, "highest_NQR_line_MHz": 1.02}, "U": {"Vzz_1e21_V_per_m2": null}, "Te1": {"Vzz_1e21_V_per_m2": -2.67, "asymmetry": 0.21}, "Te2": {"Vzz_1e21_V_per_m2": 2.08, "asymmetry": 0.7}, "Te3": {"Vzz_1e21_V_per_m2": -3.29, "asymmetry": 0.38}}}, "ground_state": {"method": "r²SCAN+rVV10", "program": "dft", "energy_above_hull_meV_per_atom": 17, "magnetic_order": "antiferromagnetic"}, "notes_on_the_results": {"notes": ["In 10²¹ V/m², Vzz comes out as −5.56 (asymmetry 0.55) at U. That isn't given as a value, since the f shell may be partly filled, and this calculation can't be relied on for which of its orbitals are filled.", "Where the asymmetry is near 1, Vzz's sign and axis say little."]}, "run_times": {"this_property": ["r²SCAN+rVV10 single point with electric field gradients (12 atoms, 96 k-points, spin-polarised): 12 min on 16 vCPUs (Intel Xeon)."]}}